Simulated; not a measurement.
{"formula": "Y4BSeS2", "space_group": "I-4m2", "property": "optical response and colour of a metal", "method": {"name": "r²SCAN", "program": "dft", "known_error": "In our tests on 21 metals, its reflectance near 633 nm missed the measured one by 4 percentage points in the median, but by 19 to 28 in copper, TiN and AuAl₂, and in an earlier test by 38 in VN."}, "notes": ["The spectrum is that of independent particles, without local fields or spin–orbit coupling. The free electrons' damping isn't calculated, but taken as 0.1 eV. The transitions between bands are smeared by 0.1 eV, and their lifetimes, which would smooth peaks and dips, are left out.", "A reflectance is a flat surface's at normal incidence, and the colour is that of its mirror reflection in daylight. They and ε are means over polarisations. The film is free-standing and has that mean ε, and the sunlight is AM1.5G. The sphere is far smaller than the wavelength, and a value for a range is a mean over photon energy.", "The lowest plasmon is taken as the first energy at which ε₁ rises through zero with an ε₂ under 2, or under 5 if that zero is sharp. The strongest peak of energy loss can lie far higher. Over 8 eV ε₁ often grazes zero, so the plasmon can be many eV wide, and another zero could have counted. Its energy hasn't been tested against measurement."], "structure": {"cell": {"a": 5.559, "c": 11.196}, "sites": [["Y", "4e", 0, 0, 0.2307], ["Y", "4f", 0, 0.5, 0.5042], ["B", "2a", 0, 0, 0], ["Se", "2c", 0, 0.5, 0.25], ["S", "2b", 0, 0, 0.5], ["S", "2d", 0, 0.5, 0.75]], "relaxed_in": "r²SCAN", "starting_structure": "a calculated one from the Alexandria database"}, "values": {"unscreened_plasma_energy_of_free_electrons_eV": 3.39, "least_unscreened_plasma_energy_over_polarisations_eV": 2.85, "polarisation_of_plasmon_and_onset": "across c", "lowest_plasmon_eV": 13.39, "interband_onset_eV": null, "reflectance_percent": {"450 nm": 27, "550 nm": 30, "633 nm": 31, "650 nm": 32}, "permittivity_at_633_nm": {"ε1": 2.2, "ε2": 6.5}, "interband_ε2": {"0.5 eV": 16, "0.75 eV": 8.6, "1 eV": 11, "1.25 eV": 16, "1.5 eV": 11, "2 eV": 6.5, "3 eV": 5.8, "5 eV": 5.4}, "colour_CIELAB": {"L*": 62, "a*": 0, "b*": 4, "C*": 4}, "sunlight_absorbed_by_an_opaque_piece_percent": 59, "daylight_through_a_10_nm_film_percent": 52, "width_of_hyperbolic_range_eV": 0.0, "absorption_of_a_small_sphere_in_water_um2_per_um3": {"400 to 700 nm": 22, "700 to 1350 nm": 11}, "mean_interband_ε2_from_800_to_2500_nm": 12}, "ground_state": {"method": "r²SCAN", "program": "dft", "energy_above_hull_meV_per_atom": 54, "magnetic_order": "none"}, "notes_on_the_results": {"notes": ["The free electrons' plasma energy is 3.39 eV (3.6 across c and 2.9 along c). The plasmon is given for light polarised across c, where the crystal conducts best. That polarisation's ε₁ first rises through zero at 1.00 eV, but with an ε₂ of 14 that is too damped to count as a plasmon. The lowest zero that is sharp, or has little loss, is the plasmon at 13.39 eV.", "Up to 8 eV, the mean ε₂ of the transitions between bands has local peaks of 16 at 1.2 eV and 7.6 at 5.6 eV. For light polarised across c, the ε₂ of the transitions between bands is already over 1 at 0.3 eV, the lowest energy that is looked at, so no onset is given. A clear window, in which it stays under 1 just above the plasmon, is looked for only where the plasmon lies under 5 eV.", "At 633 nm, depending on the polarisation, it reflects 30% across c and 33% along c, a contrast of 3 points.", "Between 0.5 and 5 eV, a small sphere of it in water absorbs with its most prominent peak at 3.60 eV, where its cross-section for each volume is 32 μm² per μm³ and ε is 2.2 + 4.4i for the polarisation that absorbs most. The sphere's plasmon needs ε₁ near −3.5 and a small ε₂.", "From 1.19 eV to 1.90 eV, ε₁ is negative for one polarisation and positive for another, and that is the widest of several such stretches. But to count as hyperbolic it has to be larger in size than ε₂ in both, and no such range is 0.05 eV wide. Within that stretch it comes nearest at 1.73 eV, where ε is −2.2 + 7.1i across c and 2.7 + 9.0i along c."]}, "run_times": {"this_property": ["r²SCAN single point with independent-particle optics (8 atoms, 392 k-points, 196-point k-mesh for the optics, 110 bands, k·p interpolation between the k-points): 36 s on 4 vCPUs (AMD EPYC)."]}}